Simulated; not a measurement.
{"formula": "Ni3Zn", "space_group": "Pm-3m", "property": "magnetocrystalline anisotropy and orbital moments", "method": {"name": "r²SCAN with spin–orbit coupling, by second variation with a local stand-in for r²SCAN's exchange–correlation kernel in the spins' response", "program": "dft", "known_error": "We haven't tested its orbital moments against measurements."}, "notes": ["Orbital moments are means over a site's atoms, within atomic spheres, in second variation, and positive where parallel to the atom's spin.", "The finest k-mesh has 864 points, with 38 empty bands and a smearing of 0.1 eV.", "The remaining notes are on the crystal's structure and ground state.", "r²SCAN can give a metal moments that are too large, or that the real one lacks, and can choose the wrong order."], "structure": {"cell": {"a": 3.532}, "sites": [["Ni", "3c", 0, 0.5, 0.5], ["Zn", "1a", 0, 0, 0]], "relaxed_in": "r²SCAN", "starting_structure": "a calculated one from the Open Quantum Materials Database"}, "values": {"anisotropy_constant_MJ_per_m3": null, "spin_magnetisation_T": 0.39, "orbital_moments_μB": {"spins along a": {"Ni": 0.034}}}, "ground_state": {"method": "r²SCAN", "program": "dft", "energy_above_hull_meV_per_atom": 22, "magnetic_order": "ferromagnetic"}, "notes_on_the_results": {"notes": ["Spin–orbit coupling is added to the collinear state by second variation. In r²SCAN the spin moments within atomic spheres are Ni 0.54 μB.", "The crystal and its order are cubic, so to second order in the coupling no direction is favoured. The fourth-order constant that is left isn't calculated. In a metal it is usually some hundredths of a MJ/m³, but can be much more where an atom has a large orbital moment."]}, "run_times": {"this_property": ["r²SCAN single point with force-theorem magnetic anisotropy (4 atoms, 864 k-points, spin-polarised): 33 s on 4 vCPUs (Intel Xeon)."]}}